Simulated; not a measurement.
{"formula": "BaSe", "space_group": "Fm-3m", "property": "the optical frequencies, with the atoms that move in each", "method": {"name": "lattice dynamics at Γ, starting from the crystal as relaxed in r²SCAN+D4", "program": "our DFT code", "run_in": "r²SCAN+D4", "as_run": ["Our DFT code calculated the vibrations at Γ from displacements in r²SCAN+D4, for the relaxed crystal."], "in_general": "The harmonic frequencies at the zone centre of the primitive cell are calculated in the ground state's own method and magnetic order, for a metal or an insulator. They leave out the longitudinal shift, anharmonicity and the rest of the zone, so they can't show that a crystal is stable. Against 15 or more crystals' measurements, r²SCAN's and HSE06's highest frequency was typically 2 or 3% off, more if soft. Our DFT code gives the force constants, or VASP the forces on displaced atoms, from which our own scripts take them. The scripts impose the crystal's symmetry and the acoustic sum rule, and find the modes."}, "notes": ["Our DFT code calculated the vibrations at Γ from displacements in r²SCAN+D4, for the relaxed crystal."], "values": {"lowest_optical_vibration_at_Γ_in_cm⁻¹": 109, "highest_vibration_at_Γ_without_the_longitudinal_shift_in_cm⁻¹": 109}, "structure": {"cell": {"a": 6.627}, "sites": [["Ba", "4a", 0, 0, 0], ["Se", "4b", 0.5, 0.5, 0.5]], "relaxed_in": "r²SCAN+D4", "starting_structure": "a measured one from the Crystallography Open Database"}, "notes_on_the_results": {"notes": ["Optical vibrations at Γ in cm⁻¹: 109 (×3). Its kinetic energy is 63% Se and 37% Ba. In a polar crystal these are the transverse frequencies.", "Each element's frequency in cm⁻¹, if one of its atoms moved in every primitive cell, all in step, with the other atoms held, as a root mean square over sites and directions: Ba 66 and Se 87. The root mean square of all the frequencies at Γ, with the three acoustic ones as zero, is 77 cm⁻¹."]}, "run_times": {"this_calculation": ["Our DFT code, r²SCAN+D4 finite-difference Γ-point phonons with their ground state (2 atoms, 6×6×6 k-mesh): 5 s on 4 vCPUs (Intel Xeon)."]}}